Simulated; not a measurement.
{"formula": "C2H7N7", "space_group": "Pnma", "property": "Bader charges", "method": {"name": "r²SCAN+rVV10, with Bader's analysis of the density", "program": "our DFT code", "known_error": "In our tests on over 100 crystals, our DFT code's and VASP's mean charges of an element differed by 0.01 e in the median, and by about 0.3 e at most, in perchlorates, where our DFT code's match a calculation with all the electrons."}, "notes": ["Sites are numbered by element in the order of the structure's list, and are given only where an element's atoms differ by 0.05 e or more.", "A Bader charge is not an oxidation state: in a salt it's usually smaller, and in an alloy it also counts how the atoms share the space.", "Our own script averages the atoms' charges, and gives any maximum of the density on a bond between two like atoms of a non-metal or metalloid to those atoms.", "The remaining notes are on the crystal's structure and ground state.", "In a crystal of molecules, the gap in r²SCAN+rVV10 was typically 35 to 45% narrower than by G₀W₀ in our tests."], "values": {"mean_charges_e": {"C": 0.66, "H": 0.32, "N": -0.51}, "charges_of_unlike_sites_e": {"C1": -0.01, "C2": 1.32, "H1": 0.06, "H2": 0.5, "H3": 0.51, "H4": 0.5, "H5": 0.51, "H6": 0.07, "N1": -1.36, "N2": -1.35, "N3": -0.18, "N4": -0.16, "N5": -0.17, "N6": -0.18, "N7": -0.14}, "mean_basin_volumes_Å3": {"C": 7.8, "H": 4.7, "N": 14.4}}, "structure": {"cell": {"a": 13.314, "b": 6.168, "c": 7.444}, "sites": [["C", "4c", 0.0141, 0.25, 0.1562], ["C", "4c", 0.0879, 0.25, 0.3066], ["H", "4c", 0.0514, 0.25, 0.0263], ["H", "4c", 0.1021, 0.25, 0.5791], ["H", "4c", 0.2077, 0.25, 0.1401], ["H", "4c", 0.2359, 0.25, 0.3731], ["H", "4c", 0.4783, 0.25, 0.0039], ["H", "8d", 0.0338, 0.6068, 0.8344], ["N", "4c", 0.0539, 0.25, 0.4722], ["N", "4c", 0.1846, 0.25, 0.2711], ["N", "4c", 0.2186, 0.25, 0.7319], ["N", "4c", 0.2542, 0.25, 0.8966], ["N", "4c", 0.2954, 0.25, 0.62], ["N", "4c", 0.3527, 0.25, 0.8862], ["N", "4c", 0.3786, 0.25, 0.7152]], "relaxed_in": "r²SCAN+rVV10", "starting_structure": "a measured one from the Crystallography Open Database"}, "ground_state": {"method": "r²SCAN+rVV10", "program": "our DFT code", "energy_above_hull_meV_per_atom": 190, "magnetic_order": "none"}, "notes_on_the_results": {"notes": ["The basins leave out 2% of the cell, where the density is under 0.001 electrons per bohr³.", "The remaining notes are on the crystal's structure and ground state.", "Its volume ends 9% smaller and its cell's b ends 7% shorter than in the measured structure from which it began. The calculation leaves out thermal and zero-point expansion."]}, "run_times": {"this_property": ["Our DFT code, r²SCAN+rVV10 single point with Bader charges (64 atoms, 64 k-points): 25 s on 16 vCPUs (AMD EPYC)."]}}